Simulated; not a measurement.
{"formula": "CdZnSi2P4", "space_group": "I-4", "property": "relaxed structure and formation energy", "method": {"name": "r²SCAN", "program": "dft", "known_error": "On compounds other than oxides and halides in our tests, it missed measured formation enthalpies by 0.06 eV per atom and volumes by 1.6% on average. Its competing phases and elements may have used one too. Put on one zero, their energies agreed within 0.13 meV per atom in nine of ten, but about one magnetic run in fifty ended in another state."}, "notes": ["A learned potential took the relaxation's first steps, and DFT finished it. No distortion of lower symmetry was looked for, except any that an order of spins or orbitals brings, so the crystal may be unstable against one.", "The hull is built from a list of measured and predicted phases of these elements, in the same method. Most of those were relaxed by a learned potential and then loosely by DFT, which in a few left the potential's cell as it was.", "A label such as Si1 counts that element's sites, in the structure's order.", "The formation energy is relative to hcp Cd, hcp Zn, diamond Si and black P (measured enthalpies usually start from red P or else from white P, which lies higher).", "Our list of phases has no other structure of this formula, so none was compared.", "The gap in r²SCAN is typically 20 to 30% too narrow, by our tests."], "values": {"formation_energy_eV_per_atom": -0.333, "energy_above_hull_meV_per_atom": 14, "cohesive_energy_eV_per_atom": 3.51, "band_gap_eV": 1.71, "gap_is_direct": true, "least_direct_gap_eV": 1.71, "density_g_per_cm3": 3.7, "volume_Å3_per_atom": 20.07, "magnetic_order": "none", "dimensions_of_bonding": 3, "is_polar": false, "nearest_neighbours_Å": {"Si–P": 2.25, "Zn–P": 2.4, "Cd–P": 2.53}, "neighbours": {"Cd": "4 P at 2.53 Å [CdP₄ tetrahedron, angles 107 to 114°]", "Zn": "4 P at 2.40 Å [ZnP₄ tetrahedron, angles 106 to 117°]", "Si1": "4 P at 2.25 Å [SiP₄ tetrahedron, angles 105 to 112°]", "Si2": "4 P at 2.26 Å [SiP₄ tetrahedron]", "P": "2 Si at 2.25 and 2.26 Å, 1 Zn at 2.40 Å and 1 Cd at 2.53 Å"}, "shortest_distances_of_other_pairs_Å": {"Cd–Zn": 3.81, "Cd–Si": 3.81, "Zn–Si": 3.81, "Si–Si": 3.81}, "lowest_mixture_of_other_formulas": [{"formula": "CdSiP2", "space_group": "I-42d", "share_of_atoms": 0.5, "formation_energy_eV_per_atom": -0.29, "structure_is_from": "the Materials Project"}, {"formula": "ZnSiP2", "space_group": "I-42d", "share_of_atoms": 0.5, "formation_energy_eV_per_atom": -0.404, "structure_is_from": "the Materials Project"}], "energy_above_that_mixture_meV_per_atom": 14}, "structure": {"cell": {"a": 5.527, "c": 10.512}, "sites": [["Cd", "2a", 0, 0, 0], ["Zn", "2c", 0, 0.5, 0.25], ["Si", "2b", 0, 0, 0.5], ["Si", "2d", 0, 0.5, 0.75], ["P", "8g", 0.2183, 0.2385, 0.6304]], "relaxed_in": "r²SCAN", "before_relaxation": {"source": "a calculated one from the Open Quantum Materials Database", "space_group": "I-4", "cell": {"a": 5.583, "c": 10.489}, "sites": [["Cd", "2a", 0, 0, 0], ["Zn", "2c", 0, 0.5, 0.25], ["Si", "2b", 0, 0, 0.5], ["Si", "2d", 0, 0.5, 0.75], ["P", "8g", 0.2179, 0.2391, 0.6302]]}}, "notes_on_the_results": {"notes": ["Through its 4 P, Cd shares corners with 4 Zn and 8 Si. Through its 4 P, Zn shares corners with 4 Cd and 8 Si. Through its 4 P, each Si shares corners with 4 Cd, 4 Zn and 4 Si (Si–P–Si 115°).", "No moments survive from a start with parallel spins.", "The band gap is direct, at Γ."]}, "run_times": {"relaxation_and_ground_state": ["The learned potential PET-MAD, first guess at the structure, which DFT may not use (8 atoms): 10 s on 4 vCPUs (Intel Xeon).", "r²SCAN single point, 2 runs (8 atoms): 9 s (245 k-points) and 21 s (4×4×4 k-mesh, spin-polarised) on 4 vCPUs.", "r²SCAN relaxation (8 atoms, 4×4×4 k-mesh, 4 steps): 15 s on 4 vCPUs (Intel Xeon).", "r²SCAN single point with band energies, 2 runs (8 atoms, 4×4×4 k-mesh): 12 s (bands at 3 k-points) and 14 s (bands at 80 k-points) on 4 vCPUs.", "Together these used 5.4 vCPU-minutes."]}}